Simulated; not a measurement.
{"formula": "Mg2Pd4GaSn", "space_group": "R-3m", "property": "electric field gradients and quadrupole couplings", "method": {"name": "r²SCAN", "program": "our DFT code", "known_error": "In our tests on 74 crystals, 83 quadrupole couplings of various elements lay typically 10% from the measured ones, and within 25% four times in five, though small ones can be far off."}, "notes": ["The gradients are for atoms at rest. Vzz is the tensor's principal value of largest size. A coupling is the size of eQVzz/h, for the isotope's tabulated quadrupole moment Q (Stone, IAEA, INDC(NDS)-0833, 2021). A site's number counts its element's sites in the structure's order.", "Spin–orbit coupling is left out, which can move the gradients at and beside Sn. In our tests it moved some heavy elements' by next to nothing, and Bi's in Bi₂Se₃ by over half."], "caution": "Some of these results are doubtful; see the notes after them.", "structure": {"cell": {"a": 4.465, "c": 21.976}, "sites": [["Mg", "6c", 0, 0, 0.2502], ["Pd", "6c", 0, 0, 0.1188], ["Pd", "6c", 0, 0, 0.3713], ["Ga", "3a", 0, 0, 0], ["Sn", "3b", 0, 0, 0.5]], "relaxed_in": "r²SCAN", "starting_structure": "a calculated one from the Alexandria database"}, "values": {"sites": {"Mg": {"Vzz_1e21_V_per_m2": 0.2, "asymmetry": 0.0, "isotope": "25Mg", "quadrupole_coupling_size_MHz": 0.972, "highest_NQR_line_MHz": 0.292}, "Pd1": {"Vzz_1e21_V_per_m2": 0.65, "asymmetry": 0.0, "isotope": "105Pd", "quadrupole_coupling_size_MHz": 10.3, "highest_NQR_line_MHz": 3.09}, "Pd2": {"Vzz_1e21_V_per_m2": -0.2, "asymmetry": 0.0, "isotope": "105Pd", "quadrupole_coupling_size_MHz": 3.18, "highest_NQR_line_MHz": 0.954}, "Ga": {"Vzz_1e21_V_per_m2": -0.71, "asymmetry": 0.0, "Vzz_axis": "along c (towards a neighbouring Pd)", "isotope": "69Ga", "quadrupole_coupling_size_MHz": 2.95, "highest_NQR_line_MHz": 1.47}, "Sn": {"Vzz_1e21_V_per_m2": -0.79, "asymmetry": 0.0}}}, "ground_state": {"method": "r²SCAN", "program": "our DFT code", "energy_above_hull_meV_per_atom": 4, "magnetic_order": "none"}, "notes_on_the_results": {"notes": ["At Ga, a coarser mesh of k-points changes the gradient by 6%.", "By Löwdin's projections, Ga's p orbital along the axis of Vzz holds 0.88 electrons, and the two across it 0.89 each on average. These counts move charge from anions to cations, so they compare only between sites with like neighbours, and to about 0.03 electron. In our tests an imbalance of under 0.2 electron followed the gradient poorly.", "The gradient at Pd1 and Pd2 is what is left of large parts that cancel. In our repeats of gradients over 0.3 × 10²¹ V/m² that passed our other checks, our DFT code's and VASP's sizes differed by over a quarter at 3 of 36 sites of Pd and 12 of 55 of Pt.", "At Mg, Pd1, Pd2 and Sn, a coarser mesh of k-points may change the gradient by up to a quarter, or by 0.04 × 10²¹ V/m² where it is small."]}, "run_times": {"this_property": ["Our DFT code, r²SCAN single point with electric field gradients (8 atoms, 2,916 k-points): 15 s on 16 vCPUs (AMD EPYC).", "Our DFT code, r²SCAN single point with electric field gradients (8 atoms, 1,372 k-points): 24 s on 4 vCPUs (AMD EPYC).", "Our DFT code, r²SCAN single point (8 atoms, 864 k-points): 22 s on 4 vCPUs (AMD EPYC).", "Together these used 7.1 vCPU-minutes."]}}